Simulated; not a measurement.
{"formula": "Na3MoO4Cl", "space_group": "P4/nmm", "property": "Bader charges", "method": {"name": "r²SCAN, with Bader's analysis of the density", "program": "our DFT code", "known_error": "In our tests on over 100 crystals, our DFT code's and VASP's mean charges of an element differed by 0.01 e in the median, and by about 0.3 e at most, in perchlorates, where our DFT code's match a calculation with all the electrons."}, "notes": ["A Bader charge is not an oxidation state: in a salt it's usually smaller, and in an alloy it also counts how the atoms share the space.", "Our own script averages the atoms' charges, and gives any maximum of the density on a bond between two like atoms of a non-metal or metalloid to those atoms.", "The remaining notes are on the crystal's structure and ground state.", "In a wide-gap oxide of Ti, V, Nb, Ta, Mo or W, the gap in r²SCAN is typically 0 to 15% below the measured edge of absorption, by our tests."], "values": {"mean_charges_e": {"Na": 0.89, "Mo": 2.7, "O": -1.13, "Cl": -0.86}, "mean_basin_volumes_Å3": {"Na": 8.6, "Mo": 11.3, "O": 19.2, "Cl": 33.3}}, "structure": {"origin_choice": 2, "cell": {"a": 7.456, "c": 5.304}, "sites": [["Na", "2c", 0.25, 0.25, 0.3566], ["Na", "4d", 0, 0, 0], ["Mo", "2b", 0.75, 0.25, 0.5], ["O", "8i", 0.25, 0.5602, 0.299], ["Cl", "2c", 0.25, 0.25, 0.8415]], "relaxed_in": "r²SCAN", "starting_structure": "a measured one from the Crystallography Open Database"}, "ground_state": {"method": "r²SCAN", "program": "our DFT code", "energy_above_hull_meV_per_atom": 1, "magnetic_order": "none"}, "run_times": {"this_property": ["Our DFT code, r²SCAN single point with Bader charges (18 atoms, 175 k-points): 12 s on 4 vCPUs (AMD EPYC)."]}}